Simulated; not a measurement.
{"formula": "Ti2VIr", "space_group": "P4/mmm", "property": "Mössbauer parameters", "of": {"nucleus": "193Ir"}, "method": {"name": "r²SCAN", "program": "dft", "known_error": "These runs use the DFT code's usual PAW data, as the ground state did."}, "notes": ["The hyperfine field rests on the calculated magnetic order, leaves out its orbital and dipolar parts, which can be as large, and isn't given as a value. It has hardly been tested at this nucleus, and may be several times off.", "Spin–orbit coupling is left out, which can move the gradients at and beside Ir. In our tests it moved some heavy elements' by next to nothing, and Bi's in Bi₂Se₃ by over half.", "The gradients are those of the magnetic state, whose order, uneven filling of the orbitals or slight distortion can give a site a gradient or an asymmetry that the structure's symmetry forbids.", "The remaining notes are on the crystal's structure and ground state.", "r²SCAN can give a metal moments that are too large, or that the real one lacks, and can choose the wrong order."], "structure": {"cell": {"a": 3.077, "c": 6.347}, "sites": [["Ti", "2g", 0, 0, 0.2518], ["V", "1c", 0.5, 0.5, 0], ["Ir", "1d", 0.5, 0.5, 0.5]], "relaxed_in": "r²SCAN", "starting_structure": "a calculated one from the Alexandria database"}, "values": {"sites": {"Ir": {"isomer_shift_mm_per_s": 1.38, "quadrupole_splitting_mm_per_s": -3.05, "Vzz_1e21_V_per_m2": -19.8, "asymmetry": 0, "Vzz_axis": "along c", "contact_hyperfine_field_T": null}}}, "ground_state": {"method": "r²SCAN", "program": "dft", "energy_above_hull_meV_per_atom": 80, "magnetic_order": "antiferromagnetic"}, "notes_on_the_results": {"notes": ["The parameters are for atoms at rest. Velocities are for the γ ray of 73 keV. The splitting has the sign of eQVzz, for the ground level's tabulated quadrupole moment Q of +751 mb (Stone, IAEA, INDC(NDS)-0833, 2021).", "At Ir the calculation gives a contact hyperfine field of size 8.3 T.", "By Löwdin's projections in the DFT code, Ir's d orbitals hold 8.01 electrons, and dxy + dx²−y² − (dxz + dyz)/2 − dz² is +0.02, with z along the axis of Vzz. These counts move charge from anions to cations, so they compare only between sites with like neighbours, and to about 0.03 electron. A positive imbalance makes Vzz more positive, but uneven p orbitals, which aren't counted, often outweigh it.", "The isomer shift is against Ir metal, from the density at the nucleus by a straight line that is fitted to the measured shifts of 7 sites. So few sites make the known error itself unsure, and five of them are complex ions, which we calculated in salts of our own choice.", "The remaining notes are on the crystal's structure and ground state.", "The crystal lies 80 meV per atom above another structure of this formula, one from the Materials Project in space group Fm-3m."]}, "run_times": {"this_property": ["r²SCAN single point with electric field gradients (8 atoms, 3,042 k-points, spin-polarised): 80 s on 16 vCPUs (Intel Xeon).", "r²SCAN single point with electric field gradients on a coarser k-mesh as a check (8 atoms, 1,536 k-points, spin-polarised): 89 s on 4 vCPUs (Intel Xeon).", "r²SCAN single point (8 atoms, 720 k-points, spin-polarised): 59 s on 4 vCPUs (Intel Xeon).", "Together these used 31 vCPU-minutes."]}}